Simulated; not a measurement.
{"formula": "MnCuP", "space_group": "Pnma", "property": "electric field gradients and quadrupole couplings", "method": {"name": "r²SCAN", "program": "dft", "known_error": "In our tests on 74 crystals, none a known magnet or with a U, 83 quadrupole couplings lay typically 10% from the measured ones, but small ones can be far off, and in four salts with nearly degenerate d orbitals Fe's Mössbauer splittings were mostly 1.6 to 3 times too large."}, "notes": ["The gradients are for atoms at rest. Vzz is the tensor's principal value of largest size. A coupling is the size of eQVzz/h, for the isotope's tabulated quadrupole moment Q (Stone, IAEA, INDC(NDS)-0833, 2021).", "The gradients are those of the magnetic state, whose order, uneven filling of the orbitals or slight distortion can give a site a gradient or an asymmetry that the structure's symmetry forbids. Where it makes a site's atoms differ, the largest is given. An NQR line leaves out the hyperfine field of that order, which would split it.", "The remaining notes are on the crystal's structure and ground state.", "r²SCAN can give a metal moments that are too large, or that the real one lacks, and can choose the wrong order.", "r²SCAN's large moments on Mn made several metals' volumes over 5% too large in our tests."], "caution": "Some of these results are doubtful; see the notes after them.", "structure": {"cell": {"a": 6.244, "b": 3.691, "c": 7.007}, "sites": [["Mn", "4c", 0.0376, 0.25, 0.1705], ["Cu", "4c", 0.1268, 0.25, 0.5608], ["P", "4c", 0.246, 0.25, 0.8754]], "relaxed_in": "r²SCAN", "starting_structure": "a calculated one from the Materials Project"}, "values": {"sites": {"Mn": {"Vzz_1e21_V_per_m2": -1.54, "asymmetry": 0.28, "isotope": "55Mn", "quadrupole_coupling_size_MHz": 12.3, "highest_NQR_line_MHz": 3.64}, "Cu": {"Vzz_1e21_V_per_m2": -0.75, "asymmetry": 0.11, "Vzz_axis": "towards a neighbouring P", "isotope": "63Cu", "quadrupole_coupling_size_MHz": 4.01, "highest_NQR_line_MHz": 2.01}, "P": {"Vzz_1e21_V_per_m2": 1.8, "asymmetry": 0.51}}}, "ground_state": {"method": "r²SCAN", "program": "dft", "energy_above_hull_meV_per_atom": 7, "magnetic_order": "antiferromagnetic"}, "notes_on_the_results": {"notes": ["Among the atoms of Cu, Vzz lies along 2 different directions.", "By Löwdin's projections, Cu's d orbitals hold 9.74 electrons, and dxy + dx²−y² − (dxz + dyz)/2 − dz² is +0.02, with z along the axis of Vzz. These counts move charge from anions to cations, so they compare only between sites with like neighbours, and to about 0.03 electron. A positive imbalance makes Vzz more positive, but uneven p orbitals, which aren't counted, often outweigh it.", "At Mn and P, a coarser mesh of k-points may change the gradient by up to a quarter, or by 0.04 × 10²¹ V/m² where it is small.", "The remaining notes are on the crystal's structure and ground state.", "The ground state's bands, in r²SCAN, touch or overlap only slightly, and that functional can close a real gap."]}, "run_times": {"this_property": ["r²SCAN single point with electric field gradients, 2 runs (12 atoms, spin-polarised): 54 s (540 k-points) and 1.8 min (1,176 k-points) on 16 vCPUs (AMD EPYC).", "r²SCAN single point (12 atoms, 540 k-points, spin-polarised): 64 s on 16 vCPUs (AMD EPYC).", "Together these used 60 vCPU-minutes."]}}